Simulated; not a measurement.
{"formula": "ScPd7Si2", "space_group": "I4/mmm", "property": "plasma frequency and Fermi velocity", "method": {"name": "r²SCAN", "program": "The DFT code and BoltzTraP2 26.3.1", "known_error": "In our tests on 28 metals, its plasma frequencies missed the measured ones by 13% in the median and were mostly too high, most of all in the magnets Fe and FeSn, at 1.7 and 2.6 times the measured."}, "notes": ["BoltzTraP2 interpolated the bands from 157 irreducible k-points. The sums over the Fermi surface are at 300 K, without spin–orbit coupling. The plasma frequency is Drude's, unscreened. All electrons are taken to have one mean free path λ, which isn't calculated. Correlations that make electrons heavier are left out."], "values": {"plasma_frequency_eV": 4.04, "rms_fermi_velocity_1e5_m_per_s": 6.04, "resistivity_times_mean_free_path_1e-16_ohm_m2": 19.6, "lowest_plasma_frequency_eV": 3.76, "highest_plasma_frequency_eV": 4.17, "resistivity_times_mean_free_path_along_best_axis_1e-16_ohm_m2": 18.6, "resistivity_times_mean_free_path_along_worst_axis_1e-16_ohm_m2": 21.7}, "structure": {"cell": {"a": 3.964, "c": 19.653}, "sites": [["Sc", "2a", 0, 0, 0], ["Pd", "2b", 0, 0, 0.5], ["Pd", "4d", 0, 0.5, 0.25], ["Pd", "8g", 0, 0.5, 0.1041], ["Si", "4e", 0, 0, 0.3262]], "relaxed_in": "r²SCAN", "starting_structure": "a calculated one from the Alexandria database"}, "ground_state": {"method": "r²SCAN", "program": "dft", "energy_above_hull_meV_per_atom": 22, "magnetic_order": "none"}, "notes_on_the_results": {"notes": ["The plasma frequency is 4.17 eV in the ab plane and 3.76 along c, with a root mean square of 4.04. On their own k-mesh, these sums have 0.26 states per eV and atom at the Fermi level.", "The resistivity times λ is 18.6 × 10⁻¹⁶ Ω m² in the ab plane and 21.7 along c, with a harmonic mean of 19.6."]}, "run_times": {"this_property": ["r²SCAN single point with band energies (10 atoms, 288 k-points, bands at 65 k-points): 19 s on 4 vCPUs (AMD EPYC).", "r²SCAN single point with band energies, 2 runs (10 atoms, 288 k-points): 12 s (bands at 157 k-points) and 20 s (bands at 320 k-points) on 16 vCPUs (AMD EPYC).", "BoltzTraP2, band interpolation and Boltzmann transport, 2 runs (10 atoms, 5 bands): 8 s (65 irreducible k-points) and 11 s (157 irreducible k-points) on 4 vCPUs (AMD EPYC).", "Together these used 11 vCPU-minutes."]}}